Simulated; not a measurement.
{"material": "amorphous Si₆₀B₄₀ oxynitride with 59% N", "family": "silicate glasses and oxynitrides", "design": {"base": "Si", "second": "B", "second_percent": 40, "third": null, "third_percent": 0, "fourth": null, "fourth_percent": 0, "nitrogen": 59}, "nominal_atomic_percent": {"B": 16.74, "N": 34.31, "O": 23.84, "Si": 25.11}, "method": "One cell of this glass, which learned potentials quenched from the melt and DFT then relaxed. One cell's values scatter about the glass's. Springs kept the hot anions from pairing. So fast a quench leaves more disorder than a real glass has, and the composition may really crystallise or unmix. VASP then calculated the cells in r²SCAN+rVV10 at one k-point, without spin. A cell counts as relaxed if no force is over 0.15 eV/Å. A learned potential proposes how the ions follow a strain or a field, and directions in which it slides are pinned. That can leave one cell's modulus a fifth too high. The moduli are Voigt's averages, an upper bound. Neighbours are counted within 1.32 times the cation's usual distance to its three nearest anions, and their means are over the cations. The mean bond length averages each kind of bond's median. The formation energy is from the elements' crystals and molecules, whose runs had their own cutoff and k-meshes, with no correction. The electrons' responses are plain r²SCAN's. The spectrum is of independent electrons on a finer mesh, with the empty bands raised by HSE06's shift. Tauc's line is fitted where α is 30,000 to 200,000 per cm, and no gap is given where it ends well below the cells' lowest transitions. The index is at 633 nm, from ε∞ in a finite field, with that spectrum's dispersion.", "check_against_measurements": {"summary": "Against measurements on dense films and bulk glasses of oxides and oxynitrides, this method's mean error, and its root-mean-square error in a change, were: density 1% low and 5% (45 cases); Young's modulus 18% low and 21% (29 cases); index 1% high and 3% (34 cases); dielectric constant κ 3% low and 37% (76 cases); Tauc gap 13% low and 23% (31 cases, and 1 with no value). Over amorphous materials of all sorts, they were 1% high and 2% for 50 bond lengths, and 1% high and 13% for 53 coordination numbers. No formation energy or thermal conductivity was compared.", "properties": {"density": {"bar": "met", "least_change_taken_as_resolved": "12%"}, "Young's modulus": {"bar": "missed, with an error in a change of 21% (23% among films), against a bar of 11% and 64% for predicting no change", "least_change_taken_as_resolved": "26%"}, "refractive index": {"bar": "missed, with an error in a change of 4.1% among films, against a bar of 3.5% and 19% for predicting no change", "least_change_taken_as_resolved": "7%"}, "dielectric constant κ": {"bar": "missed, with an error in a change of 37% (45% among films), against a bar of 15% and 90% for predicting no change", "least_change_taken_as_resolved": "57%"}, "Tauc gap": {"bar": "missed, with an error in a change of 23%, against a bar of 9% and 39% for predicting no change", "least_change_taken_as_resolved": "26%"}, "mean bond length": {"bar": "missed, with an error in a change of 2.7% among films, against a bar of 2% and 22% for predicting no change", "least_change_taken_as_resolved": "4%"}, "mean coordination number": {"bar": "missed, with an error in a change of 13% (15% among films), against a bar of 10% and 69% for predicting no change", "least_change_taken_as_resolved": "17%"}}}, "caution": "Some of these results are doubtful; see the notes after them.", "atoms_in_the_cell": {"B": 17, "N": 35, "O": 25, "Si": 26}, "density_g_per_cm3": 2.401, "youngs_modulus_gpa": 113.995, "mean_coordination": 3.512, "mean_bond_length_angstrom": 1.617, "formation_energy_ev_per_atom": -1.653, "static_dielectric_constant": 5.335, "refractive_index": 1.744, "tauc_gap_ev": 5.024, "bulk_modulus_gpa": 85.369, "shear_modulus_gpa": 44.618, "electronic_dielectric_constant": 2.973, "hse06_gap_between_levels_at_gamma_ev": 4.291, "failures": [], "structure_from_the_learned_potential": {"cubic_cell_side_angstrom": 10.769, "positions_angstrom": {"B": [[9.278, 0.01, 5.273], [7.334, 4.297, 0.658], [1.084, 6.587, 0.328], [8.385, 6.37, 4.933], [8.147, 8.794, 9.454], [3.411, 8.27, 7.544], [9.809, 3.736, 3.692], [2.033, 0.447, 10.591], [8.352, 3.623, 5.617], [9.469, 2.411, 1.587], [10.691, 6.02, 3.766], [5.907, 3.965, 5.534], [3.015, 1.29, 9.308], [4.063, 7.689, 3.266], [0.574, 10.136, 3.916], [2.165, 3.288, 5.895], [1.314, 7.036, 8.446]], "N": [[3.268, 4.92, 9.033], [3.372, 9.584, 6.94], [0.723, 7.721, 1.125], [8.88, 8.069, 10.517], [10.348, 10.668, 4.5], [8.245, 0.104, 6.027], [2.5, 3.219, 7.205], [8.557, 9.873, 8.588], [6.252, 5.767, 8.107], [4.446, 10.384, 2.338], [3.185, 7.689, 2.329], [10.568, 3.05, 0.863], [1.744, 5.363, 0.729], [1.943, 3.467, 4.657], [5.892, 10.668, 7.666], [1.002, 5.878, 7.624], [9.795, 1.567, 9.381], [4.499, 7.407, 7.794], [0.468, 6.879, 9.732], [9.062, 2.774, 2.916], [2.111, 8.145, 8.227], [8.852, 5.747, 8.802], [0.499, 3.995, 9.119], [7.17, 5.746, 0.418], [10.672, 4.746, 3.053], [7.008, 7.939, 9.226], [5.41, 3.353, 6.647], [6.688, 3.564, 1.797], [4.518, 6.31, 10.513], [1.6, 9.563, 3.247], [1.84, 1.806, 10.046], [4.288, 1.788, 8.881], [7.191, 3.584, 4.786], [5.289, 5.744, 2.394], [2.765, 10.602, 9.484]], "O": [[7.436, 6.587, 3.966], [6.426, 1.493, 3.5], [4.994, 7.629, 4.17], [5.553, 10.486, 10.544], [6.998, 1.5, 9.482], [5.375, 5.197, 5.072], [0.938, 6.917, 3.655], [2.707, 1.148, 3.515], [2.054, 3.179, 2.078], [8.64, 1.488, 0.959], [8.043, 3.621, 10.455], [4.141, 3.901, 0.742], [4.354, 3.24, 3.261], [6.808, 10.067, 2.378], [5.343, 10.325, 4.947], [5.845, 8.154, 1.112], [6.93, 8.515, 6.683], [3.856, 1.245, 6.293], [8.041, 6.155, 6.232], [9.696, 6.416, 4.602], [0.558, 10.527, 7.805], [0.002, 9.832, 10.138], [8.268, 3.765, 7.01], [2.002, 0.078, 1.106], [9.61, 3.742, 5.054]], "Si": [[3.326, 5.084, 10.755], [7.769, 5.21, 7.542], [7.44, 10.034, 7.194], [5.86, 6.211, 3.943], [1.584, 7.945, 2.613], [7.342, 2.796, 3.239], [6.218, 7.534, 7.762], [10.516, 8.317, 10.627], [7.952, 6.673, 9.979], [2.062, 9.873, 8.097], [5.772, 0.035, 3.444], [5.7, 6.57, 0.933], [0.313, 2.571, 10.032], [8.309, 2.008, 10.213], [2.794, 2.764, 3.44], [4.637, 5.973, 8.793], [2.786, 10.661, 2.515], [1.886, 4.463, 8.176], [4.652, 10.62, 6.409], [5.069, 4.063, 2.069], [5.634, 0.68, 9.183], [4.182, 2.531, 7.271], [5.648, 9.749, 1.236], [10.072, 10.704, 8.882], [0.852, 4.164, 1.707], [10.508, 5.48, 8.794]]}}, "structure_relaxed_by_dft": {"cubic_cell_side_angstrom": 10.765, "positions_angstrom": {"B": [[9.287, 0.033, 5.286], [7.319, 4.297, 0.658], [1.084, 6.592, 0.341], [8.384, 6.378, 4.941], [8.15, 8.801, 9.443], [3.413, 8.268, 7.516], [9.811, 3.721, 3.707], [2.036, 0.422, 10.578], [8.348, 3.604, 5.637], [9.455, 2.404, 1.593], [10.7, 6.013, 3.774], [5.902, 3.949, 5.54], [3.014, 1.303, 9.303], [4.039, 7.681, 3.252], [0.599, 10.144, 3.947], [2.155, 3.27, 5.893], [1.313, 7.037, 8.425]], "N": [[3.25, 4.93, 9.017], [3.362, 9.585, 6.906], [0.705, 7.72, 1.147], [8.875, 8.081, 10.518], [10.369, 10.692, 4.525], [8.229, 0.145, 6.015], [2.49, 3.191, 7.204], [8.568, 9.87, 8.563], [6.249, 5.774, 8.095], [4.454, 10.389, 2.341], [3.182, 7.702, 2.291], [10.549, 3.055, 0.868], [1.732, 5.363, 0.728], [1.963, 3.485, 4.655], [5.887, 10.648, 7.66], [0.99, 5.873, 7.621], [9.796, 1.567, 9.383], [4.501, 7.407, 7.767], [0.472, 6.899, 9.73], [9.059, 2.765, 2.927], [2.11, 8.14, 8.196], [8.848, 5.749, 8.817], [0.497, 3.987, 9.118], [7.158, 5.749, 0.422], [10.668, 4.739, 3.064], [7.011, 7.948, 9.213], [5.428, 3.37, 6.681], [6.683, 3.563, 1.804], [4.515, 6.306, 10.498], [1.617, 9.556, 3.265], [1.837, 1.798, 10.047], [4.294, 1.791, 8.883], [7.189, 3.576, 4.8], [5.275, 5.747, 2.388], [2.768, 10.598, 9.457]], "O": [[7.404, 6.602, 4.001], [6.411, 1.497, 3.515], [4.961, 7.617, 4.17], [5.558, 10.489, 10.542], [7.007, 1.485, 9.46], [5.355, 5.172, 5.059], [0.98, 6.887, 3.671], [2.702, 1.143, 3.523], [2.043, 3.156, 2.075], [8.619, 1.484, 0.958], [8.021, 3.616, 10.445], [4.137, 3.898, 0.729], [4.347, 3.236, 3.252], [6.815, 10.064, 2.383], [5.356, 10.31, 4.948], [5.844, 8.161, 1.1], [6.952, 8.514, 6.666], [3.872, 1.258, 6.28], [8.073, 6.143, 6.248], [9.682, 6.444, 4.565], [0.563, 10.525, 7.789], [0.008, 9.832, 10.129], [8.263, 3.746, 7.032], [2.032, 0.052, 1.096], [9.611, 3.731, 5.074]], "Si": [[3.318, 5.086, 10.742], [7.771, 5.2, 7.558], [7.448, 10.04, 7.178], [5.836, 6.203, 3.943], [1.588, 7.939, 2.626], [7.338, 2.793, 3.246], [6.221, 7.544, 7.752], [10.514, 8.32, 10.638], [7.944, 6.689, 9.987], [2.067, 9.868, 8.079], [5.774, 0.034, 3.449], [5.69, 6.577, 0.927], [0.315, 2.569, 10.044], [8.307, 2.007, 10.201], [2.789, 2.759, 3.44], [4.632, 5.971, 8.774], [2.789, 10.654, 2.519], [1.873, 4.45, 8.156], [4.653, 10.617, 6.402], [5.062, 4.059, 2.061], [5.632, 0.676, 9.172], [4.196, 2.535, 7.277], [5.65, 9.754, 1.235], [10.072, 10.705, 8.868], [0.849, 4.159, 1.716], [10.505, 5.479, 8.808]]}}, "notes_on_the_results": {"known_limit": "Over the 6 cells of amorphous Si₆₀B₄₀ oxynitride with 59% N, 8 of the 102 B atoms have only two neighbours. The learned potential's fast quench often leaves such atoms, so boron's coordination here, and the properties that depend on it, needn't be a real glass's."}, "run_times": ["melt and quench on the learned potential PET-MAD-S 1.6 (with VASP's single points, to correct its pressure), 6 runs (100 to 103 atoms): 3,240 to 15,683 s each on 4 vCPUs (AMD EPYC, Intel Xeon).", "r²SCAN+rVV10 relaxation in VASP, 6 runs (100 to 103 atoms): 229 to 402 s each on 16 vCPUs (AMD EPYC, Intel Xeon).", "r²SCAN response to a field in VASP, 4 runs (100 to 103 atoms): 749 to 1,369 s each on 16 vCPUs (AMD EPYC, Intel Xeon).", "r²SCAN+rVV10 force constants in VASP, 4 runs (100 to 103 atoms): 402 to 756 s each on 16 vCPUs (AMD EPYC, Intel Xeon).", "r²SCAN+rVV10 elastic constants in VASP, 6 runs (100 to 103 atoms): 501 to 923 s each on 16 vCPUs (AMD EPYC, Intel Xeon).", "HSE06 levels in VASP, 4 runs (100 to 103 atoms): 132 to 153 s each on 16 vCPUs (AMD EPYC, Intel Xeon).", "r²SCAN optical spectrum in VASP, 4 runs (100 to 103 atoms): 453 to 713 s each on 16 vCPUs (AMD EPYC).", "r²SCAN response to a field in VASP (again, by damped steps, as the Born charges had missed their sum rule) (103 atoms): 2,344 s on 16 vCPUs (AMD EPYC)."]}